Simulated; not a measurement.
{"material": "amorphous Si₁O₀.₄₄N₁.₀₄ on InAlAs₂", "family": "amorphous insulators on silicon, germanium and other cubic channels", "design": {"channel": "InAlAs2", "host": "Si", "guest": null, "share": 0.2, "nitrogen": 0.7}, "what": "one periodic stack of amorphous Si₁O₀.₄₄N₁.₀₄ and InAlAs₂(001), with two interfaces", "formula": "Al24In24As40N82O35Si73", "method": "A stack is periodic, with two abrupt interfaces on InAlAs₂(001), and has no native oxide, interlayer, hydrogen or fixed charge. Both of the channel's faces end in Al and In. The insulator has just enough extra anions to take the electrons of the faces' cut bonds. The channel is an unstrained, ordered cell of eight atoms, and not a random alloy. The insulator was melted and quenched between the faces by the learned potential PET-MAD, with every mass set to 25 u, under restraints that keep the channel whole, its back bonds free of anions, the anions apart and the film unpolarised. Then r²SCAN relaxed it for up to about eight steps at one k-point, with the channel's inner planes held, and lined up the two sides by the potentials at their atoms. The insulator's edges are medians over 5 cells of the glass alone, which PET-MAD quenched and r²SCAN relaxed. They are from PBE0 with 1/ε∞ of exact exchange, in one snapshot of PET-MAD's zero-point and 300 K vibrations. The channel's edges are HSE06's at r²SCAN's lattice, with the valence edge raised as spin–orbit coupling raises r²SCAN's. The code is our DFT code, but for the channel's lattice and spin–orbit shift and the glass's ε∞, which are VASP's.", "check_against_measurements": {"summary": "This method failed its check, against internal photoemission from one group on 12 channels and photoemission from seven groups on silicon. Between channels, a change in the insulator's conduction edge over the channel's valence edge was 0.68 eV off (root mean square), where 0.5 was allowed and predicting no change gives 0.70. A change of insulator was 0.69 eV off for electrons, against 0.64, and 0.87 for holes, against 0.92. Without silica, both were about twice as far off as predicting no change. Against internal photoemission, the conduction edges of insulators other than silica lay 0.5 eV too low on silicon, on average, and 0.5 eV too high on germanium. Barriers for holes were 0.7 eV too high on average, and Al₂O₃'s and HfO₂'s on silicon 0.9 to 2.3 eV too high. Nine of the alloy channels weren't compared, SiGe among them. The channel's gap, which the barrier for electrons subtracts, is unchecked, as are the density, the permittivity and the bonds.", "properties": {}}, "caveats": ["The potential feels no long-range field, and it sets where the ions near the interface end up, and so the interface's dipole. Melting eight pairs again in r²SCAN moved their mean barriers by up to 0.7 eV, and the standard errors leave that out.", "A stack has a gap if r²SCAN gives it over 0.3 eV at its one k-point. The others are averaged in, and the mean is unsound if they are the majority.", "By our own rule, a cell is partly crystallised if its cations' strongest Bragg peak is over half a perfect crystal's. Glassy ones have 0.15 to 0.4 of it, and some lie between.", "The hybrid's gaps of these glasses can miss those of real films by about 2 eV either way. Silica's is 9.9 eV against a measured 8.9 (Afanas'ev and Stesmans, 2000)."], "this_stack": {"electron_barrier_ev": 3.274, "hole_barrier_ev": 1.153, "r2scan_gap_at_one_k_point_ev": 0.975}, "mean_of_all_stacks": {"electron_barrier_ev": 2.588, "hole_barrier_ev": 1.84, "percent_with_a_gap": 50.0}, "partly_crystallised": false, "strongest_bragg_peak_of_the_cations": 0.147, "mean_atom_of_the_channel_faces": {"bonds_to_insulator_anions": 1.875, "bonds_to_insulator_cations": 0.438, "bonds_along_the_face": 0.0, "share_with_under_four_bonds": 0.125}, "largest_force_left_ev_angstrom": 0.08, "quench_ps": 13.8, "structure_from_learned_potential": {"lattice_angstrom": [[11.771, 0.0, 0.0], [0.0, 11.771, 0.0], [0.0, 0.0, 34.074]], "sites_fractional": [["Al", 0.0158, 0.0135, 0.4252], ["In", 0.2163, 0.2421, 0.4395], ["Al", 0.9998, 0.5182, 0.4247], ["In", 0.2569, 0.7095, 0.4324], ["Al", 0.5098, 0.0357, 0.4424], ["In", 0.7328, 0.2215, 0.4331], ["Al", 0.5404, 0.5238, 0.4323], ["In", 0.6968, 0.7069, 0.4287], ["As", 0.113, 0.3763, 0.3867], ["As", 0.382, 0.1407, 0.3954], ["As", 0.1259, 0.8604, 0.3898], ["As", 0.3985, 0.6135, 0.3865], ["As", 0.6166, 0.3685, 0.3901], ["As", 0.8826, 0.1243, 0.3859], ["As", 0.5931, 0.8795, 0.3922], ["As", 0.876, 0.6367, 0.3863], ["Al", 0.9989, 0.2502, 0.3448], ["In", 0.2564, 0.0024, 0.3496], ["Al", 0.003, 0.752, 0.3453], ["In", 0.251, 0.4969, 0.345], ["Al", 0.4974, 0.2508, 0.3472], ["In", 0.7403, 0.9899, 0.3479], ["Al", 0.4988, 0.7552, 0.3456], ["In", 0.7486, 0.4953, 0.3459], ["As", 0.1142, 0.125, 0.3023], ["As", 0.3858, 0.375, 0.3023], ["As", 0.1142, 0.625, 0.3023], ["As", 0.3858, 0.875, 0.3023], ["As", 0.6142, 0.125, 0.3023], ["As", 0.8858, 0.375, 0.3023], ["As", 0.6142, 0.625, 0.3023], ["As", 0.8858, 0.875, 0.3023], ["Al", 0.0, 0.0, 0.2591], ["In", 0.25, 0.25, 0.2591], ["Al", 0.0, 0.5, 0.2591], ["In", 0.25, 0.75, 0.2591], ["Al", 0.5, 0.0, 0.2591], ["In", 0.75, 0.25, 0.2591], ["Al", 0.5, 0.5, 0.2591], ["In", 0.75, 0.75, 0.2591], ["As", 0.1142, 0.375, 0.2159], ["As", 0.3858, 0.125, 0.2159], ["As", 0.1142, 0.875, 0.2159], ["As", 0.3858, 0.625, 0.2159], ["As", 0.6142, 0.375, 0.2159], ["As", 0.8858, 0.125, 0.2159], ["As", 0.6142, 0.875, 0.2159], ["As", 0.8858, 0.625, 0.2159], ["Al", 0.0, 0.25, 0.1727], ["In", 0.25, 0.0, 0.1727], ["Al", 0.0, 0.75, 0.1727], ["In", 0.25, 0.5, 0.1727], ["Al", 0.5, 0.25, 0.1727], ["In", 0.75, 0.0, 0.1727], ["Al", 0.5, 0.75, 0.1727], ["In", 0.75, 0.5, 0.1727], ["As", 0.1142, 0.125, 0.1295], ["As", 0.3858, 0.375, 0.1295], ["As", 0.1142, 0.625, 0.1295], ["As", 0.3858, 0.875, 0.1295], ["As", 0.6142, 0.125, 0.1295], ["As", 0.8858, 0.375, 0.1295], ["As", 0.6142, 0.625, 0.1295], ["As", 0.8858, 0.875, 0.1295], ["Al", 0.0007, 0.0091, 0.0842], ["In", 0.244, 0.254, 0.0854], ["Al", 0.9956, 0.4993, 0.0869], ["In", 0.2407, 0.7571, 0.0861], ["Al", 0.5023, 0.0014, 0.0883], ["In", 0.7477, 0.2524, 0.0838], ["Al", 0.4982, 0.4998, 0.087], ["In", 0.7492, 0.7504, 0.0899], ["As", 0.1025, 0.3773, 0.0393], ["As", 0.3956, 0.1357, 0.0474], ["As", 0.1134, 0.8828, 0.0399], ["As", 0.3688, 0.6108, 0.0456], ["As", 0.6048, 0.387, 0.0363], ["As", 0.8972, 0.1477, 0.0393], ["As", 0.6152, 0.8732, 0.0486], ["As", 0.8679, 0.6139, 0.0476], ["Al", 0.9915, 0.2976, 0.9825], ["In", 0.2861, 0.9922, 0.0043], ["Al", 0.969, 0.7492, 0.0068], ["In", 0.2389, 0.4934, 0.9958], ["Al", 0.4592, 0.278, 0.9985], ["In", 0.7774, 0.9814, 0.0128], ["Al", 0.4756, 0.7524, 0.0112], ["In", 0.7208, 0.5345, 0.9925], ["Si", 0.4524, 0.2638, 0.6969], ["Si", 0.5729, 0.4973, 0.7714], ["Si", 0.5768, 0.28, 0.825], ["O", 0.276, 0.0351, 0.8195], ["O", 0.7333, 0.9123, 0.6025], ["Si", 0.7827, 0.1828, 0.8685], ["N", 0.6233, 0.9066, 0.6725], ["Si", 0.5161, 0.4031, 0.9132], ["N", 0.319, 0.0476, 0.567], ["Si", 0.6582, 0.4567, 0.627], ["N", 0.4294, 0.524, 0.9143], ["Si", 0.6126, 0.8742, 0.6229], ["Si", 0.2759, 0.6917, 0.825], ["Si", 0.9719, 0.5179, 0.5597], ["N", 0.7818, 0.8474, 0.7471], ["Si", 0.3659, 0.9196, 0.5909], ["Si", 0.9834, 0.7803, 0.5649], ["N", 0.3197, 0.088, 0.9517], ["O", 0.0764, 0.2435, 0.6333], ["N", 0.5916, 0.3277, 0.6098], ["Si", 0.1348, 0.9022, 0.6279], ["O", 0.8921, 0.2225, 0.6779], ["Si", 0.5986, 0.0653, 0.5089], ["N", 0.6041, 0.6638, 0.8846], ["Si", 0.9525, 0.6532, 0.7864], ["Si", 0.4075, 0.2754, 0.7846], ["O", 0.572, 0.7484, 0.6074], ["N", 0.009, 0.6433, 0.6559], ["N", 0.0439, 0.9162, 0.8586], ["N", 0.816, 0.0451, 0.9498], ["O", 0.8721, 0.3591, 0.7299], ["O", 0.6264, 0.801, 0.8173], ["Si", 0.1089, 0.4606, 0.4843], ["O", 0.9452, 0.2747, 0.5246], ["O", 0.1451, 0.7884, 0.9231], ["N", 0.4169, 0.881, 0.991], ["N", 0.6208, 0.4921, 0.9344], ["Si", 0.8914, 0.8443, 0.4903], ["O", 0.7141, 0.1485, 0.6397], ["O", 0.8494, 0.8178, 0.6715], ["N", 0.2061, 0.8878, 0.7391], ["O", 0.1173, 0.0901, 0.6908], ["Si", 0.1879, 0.9451, 0.8414], ["Si", 0.5955, 0.6547, 0.5741], ["O", 0.0206, 0.6008, 0.9004], ["N", 0.5441, 0.317, 0.8735], ["Si", 0.098, 0.0203, 0.4917], ["Si", 0.1849, 0.1009, 0.5722], ["N", 0.9189, 0.6485, 0.57], ["Si", 0.2935, 0.4795, 0.6631], ["N", 0.8622, 0.8385, 0.9855], ["N", 0.2455, 0.6606, 0.775], ["Si", 0.0604, 0.1139, 0.6483], ["Si", 0.1238, 0.3465, 0.6078], ["N", 0.9788, 0.9487, 0.4734], ["N", 0.2114, 0.3697, 0.4928], ["Si", 0.4573, 0.5343, 0.6916], ["N", 0.8642, 0.3034, 0.8805], ["N", 0.1843, 0.4514, 0.6351], ["Si", 0.2268, 0.3252, 0.862], ["Si", 0.7143, 0.5704, 0.9045], ["Si", 0.2837, 0.3138, 0.5302], ["N", 0.1167, 0.1035, 0.4521], ["Si", 0.3663, 0.1317, 0.8346], ["Si", 0.7141, 0.9966, 0.9167], ["Si", 0.5384, 0.3033, 0.5618], ["O", 0.4223, 0.8937, 0.9119], ["Si", 0.6052, 0.2287, 0.6489], ["O", 0.0263, 0.5807, 0.82], ["O", 0.934, 0.0605, 0.639], ["O", 0.6136, 0.9398, 0.943], ["Si", 0.3903, 0.6663, 0.7658], ["Si", 0.6656, 0.8155, 0.5091], ["O", 0.9983, 0.4222, 0.6739], ["N", 0.0264, 0.6454, 0.9716], ["N", 0.0097, 0.2149, 0.9357], ["Si", 0.7859, 0.597, 0.5555], ["N", 0.5176, 0.3731, 0.7911], ["O", 0.9199, 0.5718, 0.7492], ["Si", 0.9208, 0.8966, 0.7671], ["N", 0.8517, 0.4789, 0.5344], ["N", 0.8459, 0.9172, 0.8125], ["N", 0.1392, 0.0446, 0.6144], ["N", 0.2169, 0.6123, 0.8625], ["Si", 0.7563, 0.892, 0.6981], ["Si", 0.9442, 0.1473, 0.5406], ["O", 0.3878, 0.2392, 0.7394], ["N", 0.8249, 0.689, 0.8085], ["N", 0.886, 0.8644, 0.5411], ["O", 0.311, 0.1896, 0.5113], ["N", 0.4878, 0.9505, 0.6162], ["O", 0.3135, 0.3152, 0.9797], ["Si", 0.1043, 0.9104, 0.9049], ["N", 0.6392, 0.1019, 0.4627], ["N", 0.5837, 0.5182, 0.6676], ["N", 0.307, 0.7239, 0.4914], ["N", 0.805, 0.6088, 0.9408], ["N", 0.8307, 0.4498, 0.8031], ["N", 0.9624, 0.4201, 0.9471], ["N", 0.4795, 0.6127, 0.5456], ["N", 0.3613, 0.8257, 0.552], ["N", 0.6873, 0.5523, 0.5915], ["Si", 0.1629, 0.7874, 0.7728], ["Si", 0.4925, 0.0023, 0.665], ["N", 0.0793, 0.8778, 0.6739], ["Si", 0.4036, 0.098, 0.5288], ["O", 0.6004, 0.4045, 0.5354], ["Si", 0.5336, 0.1873, 0.8976], ["Si", 0.0692, 0.6666, 0.4981], ["N", 0.766, 0.4133, 0.6605], ["Si", 0.8751, 0.376, 0.4993], ["N", 0.3841, 0.973, 0.6933], ["Si", 0.4974, 0.8627, 0.9505], ["Si", 0.5609, 0.686, 0.8351], ["N", 0.8315, 0.0938, 0.5582], ["N", 0.2933, 0.2591, 0.822], ["O", 0.5362, 0.7817, 0.4947], ["Si", 0.9401, 0.0949, 0.9236], ["Si", 0.8835, 0.3565, 0.6823], ["Si", 0.9785, 0.7807, 0.6554], ["N", 0.2241, 0.9729, 0.8892], ["N", 0.772, 0.5064, 0.8666], ["Si", 0.761, 0.5681, 0.8215], ["O", 0.4745, 0.4932, 0.477], ["N", 0.5307, 0.7193, 0.9605], ["Si", 0.7508, 0.8146, 0.796], ["O", 0.0769, 0.5396, 0.5259], ["N", 0.4024, 0.3743, 0.5485], ["N", 0.216, 0.8214, 0.8194], ["N", 0.4619, 0.0157, 0.4943], ["N", 0.6214, 0.5761, 0.8096], ["O", 0.2079, 0.9393, 0.5012], ["N", 0.7205, 0.2583, 0.8299], ["N", 0.3449, 0.6055, 0.6736], ["O", 0.2653, 0.8665, 0.6187], ["N", 0.023, 0.8302, 0.6081], ["O", 0.9482, 0.7135, 0.4834], ["Si", 0.8269, 0.1102, 0.6636], ["Si", 0.4855, 0.4784, 0.5239], ["Si", 0.4274, 0.7319, 0.5196], ["O", 0.1979, 0.2684, 0.5723], ["O", 0.2429, 0.2546, 0.9036], ["N", 0.5977, 0.2968, 0.6953], ["N", 0.0171, 0.7737, 0.7724], ["O", 0.4179, 0.7871, 0.7439], ["Si", 0.3236, 0.2277, 0.9412], ["N", 0.9968, 0.9941, 0.747], ["Si", 0.9852, 0.3336, 0.9061], ["N", 0.1086, 0.7602, 0.5342], ["Si", 0.2962, 0.5358, 0.897], ["Si", 0.3393, 0.8809, 0.7228], ["N", 0.7595, 0.8213, 0.4717], ["N", 0.6644, 0.1193, 0.8934], ["Si", 0.6623, 0.4267, 0.6964], ["Si", 0.0946, 0.9664, 0.714], ["N", 0.4864, 0.1702, 0.8092], ["N", 0.6663, 0.9494, 0.5307], ["N", 0.8914, 0.0876, 0.8738], ["N", 0.0903, 0.3934, 0.8712], ["Si", 0.3467, 0.0107, 0.9103], ["Si", 0.1193, 0.6603, 0.9347], ["Si", 0.2404, 0.8191, 0.522], ["Si", 0.0441, 0.5174, 0.6432], ["N", 0.4218, 0.6796, 0.8184], ["Si", 0.8987, 0.9452, 0.8577], ["N", 0.5327, 0.1654, 0.5434], ["N", 0.388, 0.3892, 0.6826], ["N", 0.1213, 0.5906, 0.4575], ["Si", 0.7853, 0.9595, 0.5606], ["Si", 0.8821, 0.9051, 0.9436], ["N", 0.9787, 0.423, 0.4675], ["N", 0.4852, 0.1521, 0.6625], ["N", 0.6906, 0.4798, 0.7415], ["N", 0.0128, 0.9712, 0.9361], ["Si", 0.0855, 0.5413, 0.8598], ["Si", 0.5303, 0.6203, 0.9258], ["Si", 0.832, 0.4652, 0.7546], ["N", 0.4702, 0.5619, 0.743], ["N", 0.079, 0.0915, 0.5369], ["Si", 0.9385, 0.5616, 0.9434], ["O", 0.7936, 0.0264, 0.6985], ["O", 0.7666, 0.3311, 0.4777], ["N", 0.6957, 0.7023, 0.5405], ["N", 0.4198, 0.1062, 0.8811], ["N", 0.222, 0.5625, 0.9387], ["Si", 0.8012, 0.3772, 0.8441], ["N", 0.8115, 0.8891, 0.8973], ["N", 0.479, 0.2678, 0.9398], ["N", 0.0164, 0.4387, 0.5964], ["O", 0.3142, 0.4264, 0.8687]]}, "structure_after_r2scan": {"lattice_angstrom": [[11.771, 0.0, 0.0], [0.0, 11.771, 0.0], [0.0, 0.0, 34.074]], "sites_fractional": [["Al", 0.0218, 0.0154, 0.4265], ["In", 0.2182, 0.2454, 0.4422], ["Al", 0.0059, 0.518, 0.4266], ["In", 0.2544, 0.7135, 0.4332], ["Al", 0.5087, 0.0421, 0.4444], ["In", 0.7416, 0.2163, 0.4364], ["Al", 0.4956, 0.4814, 0.4282], ["In", 0.744, 0.7679, 0.4182], ["As", 0.1141, 0.3757, 0.3874], ["As", 0.3823, 0.1436, 0.3962], ["As", 0.1269, 0.8608, 0.3902], ["As", 0.3953, 0.6161, 0.3867], ["As", 0.6204, 0.3601, 0.3909], ["As", 0.8866, 0.1256, 0.3872], ["As", 0.587, 0.8884, 0.3893], ["As", 0.8826, 0.6309, 0.3848], ["Al", 0.0003, 0.2512, 0.3449], ["In", 0.2568, 0.0038, 0.3497], ["Al", 0.007, 0.7547, 0.3442], ["In", 0.2488, 0.4951, 0.3444], ["Al", 0.4959, 0.2487, 0.3467], ["In", 0.7455, 0.9983, 0.3464], ["Al", 0.5008, 0.7524, 0.3441], ["In", 0.7452, 0.4941, 0.3455], ["As", 0.1142, 0.125, 0.3023], ["As", 0.3858, 0.375, 0.3023], ["As", 0.1142, 0.625, 0.3023], ["As", 0.3858, 0.875, 0.3023], ["As", 0.6142, 0.125, 0.3023], ["As", 0.8858, 0.375, 0.3023], ["As", 0.6142, 0.625, 0.3023], ["As", 0.8858, 0.875, 0.3023], ["Al", 0.0, 0.0, 0.2591], ["In", 0.25, 0.25, 0.2591], ["Al", 0.0, 0.5, 0.2591], ["In", 0.25, 0.75, 0.2591], ["Al", 0.5, 0.0, 0.2591], ["In", 0.75, 0.25, 0.2591], ["Al", 0.5, 0.5, 0.2591], ["In", 0.75, 0.75, 0.2591], ["As", 0.1142, 0.375, 0.2159], ["As", 0.3858, 0.125, 0.2159], ["As", 0.1142, 0.875, 0.2159], ["As", 0.3858, 0.625, 0.2159], ["As", 0.6142, 0.375, 0.2159], ["As", 0.8858, 0.125, 0.2159], ["As", 0.6142, 0.875, 0.2159], ["As", 0.8858, 0.625, 0.2159], ["Al", 0.0, 0.25, 0.1727], ["In", 0.25, 0.0, 0.1727], ["Al", 0.0, 0.75, 0.1727], ["In", 0.25, 0.5, 0.1727], ["Al", 0.5, 0.25, 0.1727], ["In", 0.75, 0.0, 0.1727], ["Al", 0.5, 0.75, 0.1727], ["In", 0.75, 0.5, 0.1727], ["As", 0.1142, 0.125, 0.1295], ["As", 0.3858, 0.375, 0.1295], ["As", 0.1142, 0.625, 0.1295], ["As", 0.3858, 0.875, 0.1295], ["As", 0.6142, 0.125, 0.1295], ["As", 0.8858, 0.375, 0.1295], ["As", 0.6142, 0.625, 0.1295], ["As", 0.8858, 0.875, 0.1295], ["Al", 0.0025, 0.0061, 0.0837], ["In", 0.2458, 0.2527, 0.0856], ["Al", 0.9973, 0.4974, 0.0864], ["In", 0.2423, 0.7556, 0.0857], ["Al", 0.5041, 0.9994, 0.0878], ["In", 0.7493, 0.2511, 0.0836], ["Al", 0.4993, 0.4983, 0.0864], ["In", 0.7505, 0.7492, 0.0895], ["As", 0.1038, 0.373, 0.0389], ["As", 0.3971, 0.1342, 0.0472], ["As", 0.1145, 0.8792, 0.0389], ["As", 0.3694, 0.6083, 0.045], ["As", 0.6054, 0.3828, 0.0358], ["As", 0.9005, 0.1477, 0.0389], ["As", 0.6165, 0.8707, 0.0477], ["As", 0.8687, 0.6108, 0.0474], ["Al", 0.994, 0.2935, 0.9818], ["In", 0.2884, 0.9891, 0.0039], ["Al", 0.9704, 0.7442, 0.006], ["In", 0.2401, 0.49, 0.9952], ["Al", 0.4603, 0.2736, 0.9975], ["In", 0.7799, 0.9795, 0.0126], ["Al", 0.4767, 0.7494, 0.0107], ["In", 0.7248, 0.5294, 0.992], ["Si", 0.4589, 0.2606, 0.6966], ["Si", 0.5774, 0.4942, 0.771], ["Si", 0.5806, 0.276, 0.824], ["O", 0.2761, 0.0323, 0.8201], ["O", 0.7384, 0.9098, 0.6028], ["Si", 0.7862, 0.1789, 0.868], ["N", 0.6282, 0.9008, 0.6723], ["Si", 0.5197, 0.3988, 0.9122], ["N", 0.3235, 0.0463, 0.5677], ["Si", 0.6642, 0.455, 0.6268], ["N", 0.4326, 0.5195, 0.9135], ["Si", 0.6175, 0.8706, 0.6228], ["Si", 0.2797, 0.6882, 0.8244], ["Si", 0.9777, 0.519, 0.5604], ["N", 0.7862, 0.8448, 0.747], ["Si", 0.3716, 0.9176, 0.591], ["Si", 0.9896, 0.7805, 0.5662], ["N", 0.3229, 0.0849, 0.9514], ["O", 0.0717, 0.2388, 0.6304], ["N", 0.5988, 0.3254, 0.6096], ["Si", 0.1422, 0.9005, 0.6293], ["O", 0.8961, 0.2181, 0.6779], ["Si", 0.6017, 0.0619, 0.5102], ["N", 0.608, 0.6585, 0.8844], ["Si", 0.9567, 0.6501, 0.786], ["Si", 0.4113, 0.2716, 0.784], ["O", 0.5771, 0.7463, 0.6057], ["N", 0.0184, 0.6407, 0.6569], ["N", 0.0464, 0.9138, 0.859], ["N", 0.8175, 0.0406, 0.9499], ["O", 0.8766, 0.3552, 0.7296], ["O", 0.6303, 0.7962, 0.8167], ["Si", 0.1145, 0.4615, 0.4859], ["O", 0.9488, 0.2738, 0.5248], ["O", 0.1472, 0.7839, 0.9228], ["N", 0.4176, 0.8774, 0.9903], ["N", 0.6241, 0.4873, 0.934], ["Si", 0.9015, 0.8471, 0.4925], ["O", 0.7187, 0.1452, 0.6395], ["O", 0.8565, 0.8138, 0.6718], ["N", 0.2115, 0.8879, 0.7399], ["O", 0.1182, 0.091, 0.6915], ["Si", 0.1901, 0.9403, 0.8418], ["Si", 0.6004, 0.652, 0.5728], ["O", 0.0236, 0.596, 0.8999], ["N", 0.5466, 0.3126, 0.8727], ["Si", 0.1045, 0.0224, 0.493], ["Si", 0.1896, 0.0977, 0.5737], ["N", 0.9244, 0.6491, 0.5702], ["Si", 0.3006, 0.4751, 0.6631], ["N", 0.8628, 0.8345, 0.9858], ["N", 0.2498, 0.658, 0.7746], ["Si", 0.0619, 0.1113, 0.6485], ["Si", 0.1274, 0.3436, 0.6081], ["N", 0.986, 0.9509, 0.4744], ["N", 0.2174, 0.3706, 0.4939], ["Si", 0.4636, 0.5328, 0.6913], ["N", 0.8693, 0.2987, 0.8796], ["N", 0.1895, 0.4435, 0.6369], ["Si", 0.2303, 0.3217, 0.861], ["Si", 0.7185, 0.5663, 0.9041], ["Si", 0.288, 0.3128, 0.5317], ["N", 0.1222, 0.1051, 0.4529], ["Si", 0.3684, 0.1281, 0.8341], ["Si", 0.7157, 0.9922, 0.9165], ["Si", 0.5442, 0.3015, 0.5621], ["O", 0.4241, 0.8897, 0.9113], ["Si", 0.6103, 0.2257, 0.6486], ["O", 0.0301, 0.5776, 0.8196], ["O", 0.9369, 0.0556, 0.6387], ["O", 0.6147, 0.9357, 0.9428], ["Si", 0.3947, 0.6633, 0.7654], ["Si", 0.6703, 0.813, 0.5088], ["O", 0.0036, 0.4178, 0.6739], ["N", 0.0302, 0.6408, 0.9712], ["N", 0.0108, 0.2101, 0.9355], ["Si", 0.7919, 0.5965, 0.5557], ["N", 0.5215, 0.3692, 0.7902], ["O", 0.9252, 0.5674, 0.749], ["Si", 0.9248, 0.8936, 0.767], ["N", 0.8587, 0.4792, 0.5347], ["N", 0.8489, 0.9122, 0.8125], ["N", 0.1458, 0.0425, 0.616], ["N", 0.2201, 0.609, 0.8623], ["Si", 0.7614, 0.8874, 0.6978], ["Si", 0.9478, 0.147, 0.5417], ["O", 0.3921, 0.2354, 0.7388], ["N", 0.8288, 0.6846, 0.8079], ["N", 0.8921, 0.8646, 0.5424], ["O", 0.3162, 0.1903, 0.5117], ["N", 0.4935, 0.9476, 0.6163], ["O", 0.3161, 0.3114, 0.9792], ["Si", 0.1064, 0.9065, 0.9051], ["N", 0.6421, 0.0992, 0.4635], ["N", 0.5897, 0.5166, 0.6672], ["N", 0.3119, 0.7268, 0.4907], ["N", 0.8095, 0.6034, 0.9405], ["N", 0.8342, 0.4454, 0.8026], ["N", 0.9673, 0.4155, 0.9467], ["N", 0.4846, 0.6107, 0.5439], ["N", 0.3688, 0.8254, 0.5515], ["N", 0.6917, 0.5503, 0.5907], ["Si", 0.1668, 0.7851, 0.7724], ["Si", 0.4978, 0.9983, 0.6651], ["N", 0.0854, 0.8768, 0.675], ["Si", 0.4068, 0.0976, 0.5297], ["O", 0.6035, 0.4013, 0.5342], ["Si", 0.5362, 0.1833, 0.8968], ["Si", 0.0752, 0.6685, 0.499], ["N", 0.7722, 0.4121, 0.6602], ["Si", 0.881, 0.3763, 0.5], ["N", 0.3887, 0.9702, 0.6932], ["Si", 0.4982, 0.8584, 0.95], ["Si", 0.5648, 0.6815, 0.8347], ["N", 0.8326, 0.0934, 0.5575], ["N", 0.2962, 0.255, 0.8213], ["O", 0.5424, 0.779, 0.493], ["Si", 0.9419, 0.0899, 0.9235], ["Si", 0.8885, 0.3525, 0.6821], ["Si", 0.9865, 0.7777, 0.6564], ["N", 0.2262, 0.969, 0.8895], ["N", 0.7768, 0.5019, 0.8663], ["Si", 0.7653, 0.564, 0.8211], ["O", 0.4681, 0.4832, 0.4769], ["N", 0.5309, 0.7151, 0.9601], ["Si", 0.7549, 0.81, 0.7955], ["O", 0.0833, 0.5415, 0.5267], ["N", 0.4072, 0.3725, 0.5497], ["N", 0.2188, 0.8175, 0.8196], ["N", 0.4641, 0.0151, 0.495], ["N", 0.6253, 0.5715, 0.8097], ["O", 0.214, 0.9408, 0.5017], ["N", 0.7241, 0.2544, 0.8297], ["N", 0.351, 0.6018, 0.6727], ["O", 0.2709, 0.8634, 0.6182], ["N", 0.0312, 0.8276, 0.6093], ["O", 0.9553, 0.7163, 0.4835], ["Si", 0.8309, 0.1057, 0.6636], ["Si", 0.4875, 0.4747, 0.5243], ["Si", 0.4332, 0.7321, 0.5187], ["O", 0.2042, 0.2679, 0.5729], ["O", 0.2458, 0.2524, 0.9032], ["N", 0.6036, 0.2944, 0.695], ["N", 0.0212, 0.771, 0.7721], ["O", 0.4223, 0.7839, 0.7436], ["Si", 0.3264, 0.2241, 0.9405], ["N", 0.0019, 0.9928, 0.7484], ["Si", 0.9894, 0.3292, 0.9055], ["N", 0.1146, 0.7617, 0.5347], ["Si", 0.2995, 0.5313, 0.8961], ["Si", 0.3445, 0.8798, 0.7233], ["N", 0.7696, 0.8279, 0.473], ["N", 0.6677, 0.1156, 0.8931], ["Si", 0.6681, 0.4243, 0.696], ["Si", 0.099, 0.9666, 0.7149], ["N", 0.4888, 0.1666, 0.8089], ["N", 0.6692, 0.9454, 0.5312], ["N", 0.8937, 0.0828, 0.8738], ["N", 0.0942, 0.3899, 0.8708], ["Si", 0.3492, 0.0074, 0.91], ["Si", 0.1228, 0.6555, 0.934], ["Si", 0.2465, 0.8203, 0.5224], ["Si", 0.0514, 0.5146, 0.6441], ["N", 0.4256, 0.6757, 0.8182], ["Si", 0.9009, 0.9402, 0.8575], ["N", 0.5366, 0.164, 0.5436], ["N", 0.396, 0.387, 0.6828], ["N", 0.1258, 0.5908, 0.4582], ["Si", 0.7887, 0.9581, 0.5611], ["Si", 0.8834, 0.9003, 0.9438], ["N", 0.9854, 0.4223, 0.4684], ["N", 0.4914, 0.1487, 0.6627], ["N", 0.6953, 0.4776, 0.7412], ["N", 0.0145, 0.9664, 0.9364], ["Si", 0.0894, 0.5375, 0.8592], ["Si", 0.5336, 0.6154, 0.9255], ["Si", 0.8366, 0.4616, 0.7541], ["N", 0.4754, 0.5599, 0.7427], ["N", 0.0835, 0.0919, 0.5382], ["Si", 0.9426, 0.5569, 0.9429], ["O", 0.7984, 0.0219, 0.6985], ["O", 0.772, 0.337, 0.477], ["N", 0.7014, 0.6988, 0.5391], ["N", 0.4218, 0.1029, 0.8807], ["N", 0.225, 0.5571, 0.9379], ["Si", 0.8054, 0.3733, 0.8436], ["N", 0.8134, 0.8854, 0.8974], ["N", 0.4819, 0.2643, 0.9391], ["N", 0.0244, 0.4402, 0.5966], ["O", 0.3179, 0.4229, 0.8674]]}, "definitions": "The barrier for holes is the channel's valence edge less the insulator's, and that for electrons is the insulator's conduction edge less the channel's. By our own rule, the glass's valence edge passes over one filled level for every 20 anions, which in oxides usually puts it 0.2 to 0.7 eV under the highest, and with nitrogen can put it further. Its conduction edge passes over up to as many empty levels that are spread over fewer than ten atoms.", "run_times": ["r²SCAN and HSE06 on the channel's crystal in our DFT code (8 atoms): 322 s on 16 vCPUs (Intel Xeon).", "melt, quench and vibrations of the glass with PET-MAD, 6 runs (129 atoms): 2,822 to 3,154 s each on 4 vCPUs (AMD EPYC).", "r²SCAN relaxation of the glass in our DFT code, 5 runs (129 atoms): 83 to 142 s each on 16 vCPUs (AMD EPYC, Intel Xeon).", "levels of the glass in our DFT code, once with HSE06 and twice with dielectric-dependent PBE0, 5 runs (129 atoms): 141 to 441 s each on 16 vCPUs (AMD EPYC, Intel Xeon).", "r²SCAN relaxation of the glass in our DFT code, with no result: 363 s on 16 vCPUs (Intel Xeon).", "melt and quench of the insulator on the channel with PET-MAD, 10 runs (278 atoms): 518 to 1,858 s each on 16 vCPUs (AMD EPYC, Intel Xeon).", "r²SCAN relaxation of the stack in our DFT code, 10 runs (278 atoms): 185 to 518 s each on 16 vCPUs (AMD EPYC, Intel Xeon)."]}